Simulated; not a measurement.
{"formula": "Nb2CoB2", "space_group": "P4/mbm", "property": "magnetic ground state among collinear orders", "method": {"name": "r²SCAN", "program": "dft", "known_error": "On metals of V to Ni other than oxides and halides in our tests, it told rightly whether a magnet has a net moment or is an antiferromagnet in 82 of 96, made strong magnets' net moments 14% too large on average, and gave moments to 13 of 22 that have no magnetic order. Its competing phases and elements may have used any of our builds. Put on one zero, their energies agreed within 0.13 meV per atom in nine of ten, but about one magnetic run in fifty ended in another state."}, "notes": ["The moments are spins alone, and a site's is that within a sphere whose radius is about 0.4 of its atom's shortest bond.", "Moments that are too large can reverse the polarisation's sign, as they do in iron.", "r²SCAN puts the magnetic metals Cr, Fe and Co too low in energy beside many of their compounds, so one that has been made can seem unstable, most of all where that element is among its competing phases.", "In our tests r²SCAN made most magnetic metals' net moments too large, a few by over half. A weak moment can be several times too large, and even a large one may not be real."], "caution": "Some of these results are doubtful; see the notes after them.", "structure": {"cell": {"a": 5.866, "c": 3.292}, "sites": [["Nb", "4g", 0.1817, 0.6817, 0], ["Co", "2b", 0, 0, 0.5], ["B", "4h", 0.3922, 0.8922, 0.5]], "relaxed_in": "r²SCAN", "starting_structure": "a calculated one from the Alexandria database"}, "values": {"magnetic_order": "ferromagnetic", "kind_of_order_is_decided_in_this_method": true, "net_moment_μB_per_formula_unit": 2.05, "magnetisation_T": 0.42, "site_moments_μB": {"Nb": 0.13, "Co": 1.7}, "spin_polarisation_at_fermi_level_percent": -6, "list_of_orders": [{"order": "parallel spins", "energy_meV_per_magnetic_atom": 0}, {"order": "spins opposed in half of the Co–Co pairs at 3.29 Å and none at 4.15 Å", "energy_meV_per_magnetic_atom": 18.1}, {"order": "spins opposed in all of the Co–Co pairs at 3.29 Å and none at 4.15 Å", "energy_meV_per_magnetic_atom": 20}, {"order": "spins opposed in none of the Co–Co pairs at 3.29 Å and half at 4.15 Å", "energy_meV_per_magnetic_atom": 28}]}, "ground_state": {"method": "r²SCAN", "program": "dft", "energy_above_hull_meV_per_atom": 17}, "notes_on_the_results": {"notes": ["By their coarse meshes of k-points, the list's energies can be several meV off.", "The polarisation is averaged over about 0.1 eV, and is negative since it favours the minority spin.", "This is the lowest state found from ten collinear starts. The list's distances and energies, per Co, are from rougher runs with fewer k-points, on the structure relaxed from parallel spins. With the two compared states relaxed and with the full k-points, the best other state (spins opposed in all of the pairs at 3.29 Å and none at 4.15 Å) lies 19.0 meV per Co higher. The list leaves out further states, from +29 up."]}}